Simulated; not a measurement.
{"formula": "C26H39Cl2DyN2O4", "space_group": "C2", "property": "effective masses", "method": {"name": "r²SCAN+rVV10 without spin–orbit coupling or phonons, as the bare bands' conductivity masses, averaged over each edge's carriers at 300 K", "program": "Our DFT code and BoltzTraP2 26.3.1"}, "notes": ["A carrier's mass is the harmonic mean over directions.", "The distance to the next band is the least at one k-point, among the states within 0.1 eV of the edge.", "A density-of-states mass gives the effective density of states at 300 K, and can lie under the conductivity mass where a band isn't parabolic.", "Real 4f levels, which are left out, can lie within the gap, and then take the place of a band edge.", "Values are capped at 50 mₑ. A heavier mass is only rough, and the interpolation's noise can make it far too light.", "Coordinates of k are in the reciprocal axes of the conventional cell.", "The remaining notes are on the crystal's structure and ground state.", "Dy is calculated as trivalent, with its 4f electrons held in the core, so their moment and levels are left out. Its PAW file is pslibrary's, regenerated with an added f projector that was set by agreement with VASP.", "The gap in r²SCAN+rVV10 is usually too narrow, but the 4f levels that are left out, above all Pr's and Tb's, can really lie inside a wide gap, and make the real one narrower still."], "structure": {"cell": {"a": 10.974, "b": 14.4, "c": 8.363, "beta": 94.62}, "sites": [["N", "4c", 0.1002, -0.0028, 0.7703], ["H", "2a", 0, 0.6282, 0], ["H", "4c", 0.017, 0.1866, 0.3652], ["H", "4c", 0.033, 0.5199, 0.1816], ["H", "4c", 0.0685, 0.2818, 0.2557], ["H", "4c", 0.0586, 0.6516, 0.3797], ["H", "4c", 0.0688, 0.3758, 0.6198], ["H", "4c", 0.0957, 0.713, 0.7857], ["H", "4c", 0.0943, 0.325, 0.9888], ["H", "4c", 0.1036, 0.9491, 0.4285], ["H", "4c", 0.1134, 0.4358, 0.3002], ["H", "4c", 0.1189, 0.0894, 0.577], ["H", "4c", 0.1204, 0.5701, 0.5214], ["H", "4c", 0.1467, 0.2803, 0.5441], ["H", "4c", 0.163, 0.466, 0.11], ["H", "4c", 0.2017, 0.6721, 0.4868], ["H", "4c", 0.2122, 0.2397, 1.0203], ["H", "4c", 0.2375, 0.3882, 0.8153], ["H", "4c", 0.2231, 0.6201, 0.2019], ["H", "4c", 0.2094, 0.777, 0.2345], ["H", "4c", 0.2379, 0.4366, 0.518], ["Dy", "2a", 0, 0.0662, 0], ["C", "2a", 0, 0.7033, 0], ["C", "2a", 0, 0.899, 0], ["C", "4c", 0.0129, 0.2436, 0.7142], ["C", "4c", 0.0509, 0.8482, 0.8799], ["C", "4c", 0.0527, 0.7511, 0.878], ["C", "4c", 0.1006, 0.9073, 0.7597], ["C", "4c", 0.1093, 0.3084, 0.651], ["C", "4c", 0.1245, 0.4933, 0.217], ["C", "4c", 0.1432, 0.6187, 0.4279], ["C", "4c", 0.15, 0.2737, 0.9307], ["C", "4c", 0.1689, 0.0326, 0.6393], ["C", "4c", 0.1738, 0.9481, 0.5285], ["C", "4c", 0.2096, 0.3165, 0.7908], ["C", "4c", 0.2053, 0.5696, 0.2953], ["O", "4c", 0.0701, 0.2028, 0.8584], ["O", "4c", 0.1485, 0.87, 0.6322], ["Cl", "4c", 0.2061, 0.0769, 0.1782]], "relaxed_in": "r²SCAN+rVV10", "starting_structure": "a measured one from the Crystallography Open Database"}, "values": {"electron_mass_mₑ": "over 50", "electron_masses_by_direction_mₑ": {"at 17° from [10−1]": 40, "along b": "over 50", "at 2° from [101]": "over 50"}, "electron_density_of_states_mass_mₑ": 17, "effective_density_of_conduction_states_at_300_K_per_cm3": 1.7e+21, "conduction_bottom_at": "near k = (0.4, 0, 0.24)", "distance_to_the_next_conduction_band_eV": 0.4, "hole_mass_mₑ": "over 50", "hole_masses_by_direction_mₑ": {"along b": 33, "at 2° from a": "over 50", "at 2° from the normal to the ab plane": "over 50"}, "hole_density_of_states_mass_mₑ": 14, "effective_density_of_valence_states_at_300_K_per_cm3": 1.4e+21, "valence_top_at": "zone-boundary point k = (0, 0, 0.5)", "distance_to_the_next_valence_band_eV": 0.45}, "ground_state": {"method": "r²SCAN+rVV10", "program": "our DFT code", "energy_above_hull_meV_per_atom": 180, "magnetic_order_without_4f_moments": "none"}, "notes_on_the_results": {"notes": ["The conduction band comes within 0.02 eV of its bottom at Γ too.", "Electrons, whose edge lies at a point near k = (0.4, 0, 0.24): 40.3 mₑ at 17° from [10−1], 88 along b and 680 at 2° from [101], with a harmonic mean of 80. Their band comes within 0.02 eV of that edge at Γ, where the gap counts as direct. Their density-of-states mass, with all bands and valleys, is 16.5 mₑ. At the edge's own wavevector, the next band lies 0.46 eV higher. Among the states within 0.1 eV of the edge, that vertical distance falls to about 0.40 eV.", "The valence band comes within 0.02 eV of its top at Γ too.", "Holes, whose edge lies at the zone-boundary point k = (0, 0, 0.5): 33.4 mₑ along b, 60 at 2° from a and 1300 at 2° from the normal to the ab plane, with a harmonic mean of 63. Their band comes within 0.02 eV of that edge at Γ, where the gap counts as direct. Their density-of-states mass, with all bands and valleys, is 14.3 mₑ. At the edge's own wavevector, the next band lies 0.56 eV lower. Among the states within 0.1 eV of the edge, that vertical distance falls to about 0.45 eV.", "The remaining notes are on the crystal's structure and ground state.", "Its volume ends 6% smaller than in the measured structure from which it began. The calculation leaves out thermal and zero-point expansion."], "on_the_method": {"known_error": "We have no test on crystals of molecules or on bands as narrow as its electrons' and holes', whose masses depend strongly on the functional, and whose real carriers often hop as small polarons."}}, "run_times": {"this_property": ["Our DFT code, r²SCAN+rVV10 single point with band energies, 5 runs (74 atoms, 16 k-points): from 20 s (bands at 37 k-points) to 5.5 min (bands at 320 k-points) on 16 vCPUs, summing to 9.7 min.", "BoltzTraP2, band interpolation and Boltzmann transport (74 atoms, 4 bands, 32 irreducible k-points): 2 s on 4 vCPUs (AMD EPYC).", "Together these used 2.6 vCPU-hours."]}}